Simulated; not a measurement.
{"formula": "Al4CO4", "space_group": "Cmc2_1", "property": "phonon spectrum", "method": {"name": "harmonic phonons by finite displacements in r²SCAN", "program": "The DFT code for the forces and phonopy 4.13 for the interpolation, with our own scripts for the force constants and sums", "known_error": "In our tests of r²SCAN on insulators without moments, the highest optical frequency at Γ, without any longitudinal shift, was typically 1.3% from the measured one (91 crystals) and the entropy at 298 K 1.2% (62), with nine in ten within about 6 and 4%, but one soft polar mode was 30% too low."}, "notes": ["The force constants are from frozen waves at 10 distinct wavevectors, on a superlattice that is at least 11 Å across.", "The LO–TO splitting is from Born charges and ε∞ found by perturbation theory with r²SCAN.", "The optical frequencies at Γ are without the shift of the longitudinal modes.", "The sums over the modes are given whether or not the crystal survives to each temperature, and leave out anharmonicity and thermal expansion.", "An instability between the calculated wavevectors could be missed, as could a weak one to a uniform strain.", "The Debye temperature is that of a Debye spectrum with the same mean frequency, and can lie far from the usual one, which rests on the sound waves.", "The dispersion's lines are in the reciprocal axes of the conventional cell, and run from Γ up to the wave that doubles the primitive cell. A point with * is interpolated, which is least sure for the lowest branches, and can make a real mode imaginary. At ζ = 0 the longitudinal modes have their shift for that direction.", "Wavevectors q are in the reciprocal axes of the conventional cell. After ≡ comes the shortest equivalent one.", "The remaining notes are on the crystal's structure and ground state.", "The gap in r²SCAN is typically 20 to 30% too narrow, by our tests."], "values": {"has_imaginary_modes": false, "highest_frequency_cm-1": 954, "optical_frequencies_at_gamma_cm-1": [158, 184, 185, 196, 198, 215, 221, 247, 275, 280, 288, 295, 326, 339, 367, 371, 379, 385, 400, 408, 426, 441, 502, 507, 515, 516, 527, 536, 561, 607, 615, 635, 638, 655, 661, 665, 685, 699, 706, 706, 707, 711, 749, 760, 815, 828, 828, 829, 876, 891, 919], "highest_longitudinal_frequency_at_gamma_cm-1": 954, "frequencies_at_zone_boundary_cm-1": {"q = (0, 0, 1/2)": [96, 96, 99, 99, 161, 161, 199, 199, 229, 229, 234, 234, 296, 296, 320, 320, 348, 348, 361, 361, 389, 389, 436, 436, 494, 494, 507, 507, 521, 521, 536, 536, 623, 623, 625, 625, 660, 660, 689, 689, 706, 706, 708, 708, 750, 750, 795, 795, 829, 829, 887, 887, 925, 925], "q = (1, 0, 0) ≡ (0, 1, 0)": [96, 158, 166, 170, 190, 204, 213, 228, 232, 233, 248, 260, 266, 286, 302, 304, 304, 317, 331, 332, 358, 361, 402, 468, 472, 486, 501, 503, 534, 545, 556, 576, 606, 617, 639, 639, 662, 666, 669, 677, 705, 705, 710, 723, 753, 768, 789, 816, 827, 828, 841, 854, 907, 937], "q = (1/2, 1/2, 0)": [120, 136, 176, 177, 191, 203, 213, 235, 245, 249, 262, 273, 297, 301, 306, 313, 315, 354, 362, 362, 369, 370, 401, 446, 467, 473, 487, 496, 507, 526, 546, 552, 564, 569, 620, 651, 653, 665, 690, 699, 715, 719, 724, 725, 734, 760, 783, 821, 827, 839, 874, 893, 903, 924], "q = (1, 0, 1/2) ≡ (0, 1, 1/2)": [129, 129, 152, 152, 203, 203, 222, 222, 232, 232, 268, 268, 283, 283, 291, 291, 319, 319, 321, 321, 361, 361, 413, 413, 491, 491, 503, 503, 552, 552, 571, 571, 604, 604, 626, 626, 668, 668, 675, 675, 705, 705, 716, 716, 759, 759, 800, 800, 834, 834, 842, 842, 923, 923], "q = (1/2, 1/2, 1/2)": [141, 141, 166, 166, 182, 182, 223, 223, 256, 256, 268, 268, 298, 298, 317, 317, 336, 336, 359, 359, 374, 374, 418, 418, 454, 454, 510, 510, 520, 520, 552, 552, 558, 558, 634, 634, 659, 659, 699, 699, 712, 712, 726, 726, 744, 744, 804, 804, 836, 836, 879, 879, 916, 916]}, "dispersion_cm-1": {"(ζ, 0, 0)": {"ζ = 0": [0, 0, 0, 158, 184, 185, 196, 199, 215, 221, 247, 277, 279, 288, 295, 326, 339, 367, 371, 379, 385, 400, 408, 426, 441, 502, 512, 515, 516, 527, 545, 561, 607, 615, 638, 641, 661, 665, 674, 685, 699, 706, 707, 711, 749, 760, 770, 815, 828, 828, 876, 891, 919, 942], "ζ = 1/2": [140, 144, 169, 178, 196, 197, 214, 222, 237, 251, 251, 260, 294, 295, 311, 326, 330, 344, 353, 364, 373, 384, 420, 427, 467, 472, 490, 494, 520, 533, 534, 541, 567, 569, 622, 649, 653, 665, 693, 699, 715, 718, 724, 725, 742, 756, 786, 807, 822, 849, 869, 890, 917, 920], "ζ = 1": [96, 158, 166, 170, 190, 204, 213, 228, 232, 233, 248, 260, 266, 286, 302, 304, 304, 317, 331, 332, 358, 361, 402, 468, 472, 486, 501, 503, 534, 545, 556, 576, 606, 617, 639, 639, 662, 666, 669, 677, 705, 705, 710, 723, 753, 768, 789, 816, 827, 828, 841, 854, 907, 937]}, "(0, ζ, 0)": {"ζ = 0": [0, 0, 0, 158, 184, 185, 196, 198, 215, 221, 249, 275, 279, 288, 295, 328, 339, 367, 379, 379, 385, 402, 422, 426, 451, 507, 507, 515, 516, 527, 536, 561, 607, 615, 635, 638, 655, 661, 665, 688, 699, 706, 707, 711, 741, 760, 815, 817, 828, 829, 842, 891, 891, 954], "ζ = 1/2": [82, 100, 146, 152, 170, 193, 195, 224, 230, 236, 240, 252, 274, 278, 280, 314, 333, 344, 358, 361, 371, 399, 422, 440, 454, 485, 505, 518, 528, 536, 557, 582, 585, 615, 628, 639, 657, 662, 668, 694, 705, 705, 706, 715, 746, 769, 795, 817, 826, 827, 836, 875, 904, 947], "ζ = 1": [96, 158, 166, 170, 190, 204, 213, 228, 232, 233, 248, 260, 266, 286, 302, 304, 304, 317, 331, 332, 358, 361, 402, 468, 472, 486, 501, 503, 534, 545, 556, 576, 606, 617, 639, 639, 662, 666, 669, 677, 705, 705, 710, 723, 753, 768, 789, 816, 827, 828, 841, 854, 907, 937]}, "(0, 0, ζ)": {"ζ = 0": [0, 0, 0, 158, 185, 190, 196, 198, 215, 221, 247, 275, 279, 288, 295, 326, 348, 367, 371, 379, 385, 400, 408, 437, 441, 502, 507, 515, 517, 527, 536, 563, 610, 615, 635, 638, 655, 665, 685, 689, 706, 706, 707, 708, 749, 750, 769, 828, 828, 829, 876, 888, 919, 931], "ζ = 1/4*": [49, 52, 80, 137, 150, 198, 202, 207, 216, 221, 237, 254, 288, 303, 308, 312, 347, 359, 362, 377, 382, 394, 431, 437, 456, 505, 506, 511, 511, 532, 536, 550, 613, 618, 632, 633, 657, 664, 686, 690, 706, 706, 707, 708, 750, 751, 776, 817, 828, 829, 881, 888, 921, 929], "ζ = 1/2": [96, 96, 99, 99, 161, 161, 199, 199, 229, 229, 234, 234, 296, 296, 320, 320, 348, 348, 361, 361, 389, 389, 436, 436, 494, 494, 507, 507, 521, 521, 536, 536, 623, 623, 625, 625, 660, 660, 689, 689, 706, 706, 708, 708, 750, 750, 795, 795, 829, 829, 887, 887, 925, 925]}}, "density_of_states": {"bin_width_cm-1": 50, "percent_of_modes": [0, 1, 3, 6, 8, 8, 8, 7, 4, 5, 8, 5, 4, 7, 10, 5, 5, 3, 4, 0]}, "mean_frequency_cm-1": 500, "mean_frequency_by_element_cm-1": {"Al": 441, "C": 697, "O": 509}, "debye_temperature_of_the_mean_frequency_K": 959, "widest_gap_cm-1": 0, "zero_point_energy_meV_per_atom": 92.9, "vibrational_free_energy_meV_per_atom": {"50 K": 93, "100 K": 92, "200 K": 88, "298 K": 78, "600 K": 18, "1000 K": -114}, "vibrational_entropy_J_per_K_mol_atoms": {"50 K": 0.3, "100 K": 1.9, "200 K": 6.9, "298 K": 12.2, "600 K": 25.6, "1000 K": 37.2}, "isochoric_heat_capacity_J_per_K_mol_atoms": {"50 K": 0.9, "100 K": 4.2, "200 K": 10.9, "298 K": 15.7, "600 K": 21.8, "1000 K": 23.7}, "isochoric_specific_heat_at_298_K_J_per_g_K": 0.768, "mean_on_site_force_constant_N_per_m": {"Al": 376, "C": 375, "O": 298}, "rms_displacement_along_one_axis_at_298_K_Å": {"Al": 0.064, "C": 0.066, "O": 0.076}, "rms_displacement_along_one_axis_at_0_K_Å": {"Al": 0.043, "C": 0.05, "O": 0.053}, "rms_displacement_by_axis_at_298_K_Å": {"Al": {"a": 0.06, "b": 0.067, "c": 0.064}, "C": {"a": 0.063, "b": 0.071, "c": 0.064}, "O": {"a": 0.07, "b": 0.08, "c": 0.077}}}, "structure": {"cell": {"a": 5.738, "b": 8.539, "c": 9.095}, "sites": [["Al", "4a", 0, 0.0619, 0], ["Al", "4a", 0, 0.3986, 0.0804], ["Al", "8b", 0.2288, 0.3359, 0.7904], ["C", "4a", 0, 0.1952, 0.1747], ["O", "4a", 0, 0.1952, 0.8448], ["O", "4a", 0, 0.4418, 0.7008], ["O", "8b", 0.2449, 0.0652, 0.4661]], "relaxed_in": "r²SCAN", "starting_structure": "a measured one from the Crystallography Open Database"}, "ground_state": {"method": "r²SCAN", "program": "dft", "energy_above_hull_meV_per_atom": 0, "magnetic_order": "none"}, "notes_on_the_results": {"notes": ["The zone's boundary is listed only where a wave doubles the cell. The softest mode there has 58% of its kinetic energy on Al and 36% on O, and moves the atoms mostly along a.", "The spectrum has no gap wider than 6 cm⁻¹."]}, "run_times": {"this_property": ["r²SCAN single point, 33 runs (18 atoms, 64 k-points): 14 to 20 s each on 4 vCPUs, summing to 9.6 min.", "r²SCAN single point, 162 runs: from 6 s (36 atoms, 32 k-points) to 47 s (72 atoms, 16 k-points) on 16 vCPUs, summing to 43 min.", "r²SCAN DFPT permittivity and Born charges with their ground state (18 atoms, 48 k-points, further k-points of its own for the field's response): 12 s on 16 vCPUs (AMD EPYC).", "phonopy, phonon spectrum and thermal properties from given force constants (18 atoms): 7 s on 4 vCPUs (Intel Xeon).", "phonopy, phonon density of states from given force constants (18 atoms): 3 s on 4 vCPUs (AMD EPYC).", "phonopy, phonon dispersion from given force constants (18 atoms): 2 s on 4 vCPUs (AMD EPYC).", "Together these used 12 vCPU-hours."]}}